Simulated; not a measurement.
{"formula": "SrCuScSe2S", "space_group": "Cmcm", "property": "point defect", "of": {"defect": "Nd on Sr's site"}, "method": {"name": "r²SCAN supercell at one k-point, searched from several starting structures in PBEsol, corrected for its size, and set against HSE06's band edges, with the 4f electrons of Nd held in the core, as many as Nd³⁺ has", "program": "VASP 6.6.1, with our DFT code for the band edges and the permittivity, and pydefect 0.10.1 for the correction", "known_error": "This sort of defect wasn't checked systematically, but donors' levels deeper than 0.1 eV were 0.4 eV from measured ones on average, and anion vacancies' 0.6 eV; any level at which the 4f shell of Nd gains or loses an electron is missing, and so is any charge that needs one; formation energies were 0.5 eV off for Schottky and Frenkel pairs, nearly all in halides, and a like calculation of neutral oxygen vacancies was 0.8 eV off."}, "notes": ["Charges from +1 to −1 were calculated, in a supercell of 60 atoms whose images lie 9.9 Å apart. There, at one mean-value k-point, away from Γ, VASP relaxed ten defect structures with PBEsol, and then, with r²SCAN, the best at each charge that the defect held. A relaxation stops, often at its first step in the second functional, once it is predicted to gain under 4 meV more in the first or 8 meV in the second, and that gain is counted. One that runs out of steps may have up to 50 meV left. The size correction (after Kumagai and Oba) uses a static permittivity of 14 to 21 by axis.", "Only the nearest neighbours are listed, so longer bonds may be left out.", "The remaining notes are on the crystal's structure and ground state.", "r²SCAN puts Cu's and Ag's filled d levels too high, so such a compound's gap is typically 0.6 to 1.1 eV too narrow, and can close."], "caution": "Some of these results are doubtful; see the notes after them.", "values": {"host_band_gap_eV": 1.62, "stable_charges": [1, 0], "further_charges_may_be_stable": true, "transition_levels": [{"charges": "+1/0", "above_valence_band_eV": 1.59, "below_conduction_band_eV": 0.03, "kind": "shallow donor"}], "formation_energy_with_fermi_level_at_valence_band_top_eV": {"+1": -0.58, "0": 1.01}, "formation_energy_with_fermi_level_in_mid_gap_eV": 0.23, "growth_for_these_energies": {"favours_the_defect": "most", "chemical_potentials_from_elements_at_0_K_eV": {"Nd": -4.33, "Sr": -4.02}, "in_equilibrium_with": ["elemental Cu", "solid Sc₂S₃ from the Materials Project", "solid Nd₃ScSe₆ (structure by analogy)"]}}, "structure": {"cell": {"a": 3.935, "b": 13.292, "c": 9.914}, "sites": [["Sr", "4c", 0, 0.2606, 0.25], ["Cu", "4c", 0, 0.5253, 0.25], ["Sc", "4a", 0, 0, 0], ["Se", "8f", 0, 0.3635, 0.5564], ["S", "4c", 0, 0.9319, 0.25]], "relaxed_in": "r²SCAN", "starting_structure": "a calculated one from the Open Quantum Materials Database"}, "ground_state": {"method": "r²SCAN", "program": "our DFT code", "energy_above_hull_meV_per_atom": 0, "magnetic_order": "none"}, "notes_on_the_results": {"notes": ["Aligned by the mean electrostatic potential, HSE06's valence-band top lies 0.49 eV below r²SCAN's, and its conduction-band bottom 0.15 eV above r²SCAN's, whose gap is 0.98 eV with the supercell's settings. Unless it is said below, a deep level stays put while those edges move, so its depth changes by that edge's shift.", "The level (+1/0) is shallow: no deeper state of its electron was found by a search that began in PBEsol, and a hydrogen-like model with a calculated band mass of 0.64 free-electron masses binds it by roughly 0.028 eV.", "At a charge of +1, it has 2 S at 2.92 Å, 6 Se at 3.13 to 3.31 Å and 1 Cu at 3.45 Å, where Sr had 2 S at 3.01 Å, 6 Se at 3.21 to 3.33 Å and 1 Cu at 3.52 Å.", "The 4f electrons of Nd are held in the core, so any band edge, level or trapping that they would bring is left out. At a charge of −1 the extra electrons spread widely from each of the search's usual starting structures that settled in PBEsol, whose conduction band lies too low. So four distorted starting structures were relaxed again at a k-point where that band lies 0.35 eV higher. None gave a settled structure with those electrons localised in the gap. A DX centre isn't ruled out.", "With the Fermi level less than 0.58 eV above the valence-band top its energy is below zero, so it would form until it had pushed the Fermi level back."]}, "run_times": {"this_property": ["Our DFT code, r²SCAN single point (12 atoms, 48 k-points): 14 s on 4 vCPUs (Intel Xeon).", "Our DFT code, HSE06 single point with band energies (12 atoms, 81 k-points, bands at 1 k-point): 94 s on 16 vCPUs (AMD EPYC).", "Our DFT code, r²SCAN single point with band energies (12 atoms, 96 k-points, bands at 4 k-points): 33 s on 4 vCPUs (Intel Xeon).", "Our DFT code, r²SCAN DFPT Γ-point phonons, permittivity and Born charges with their ground state (12 atoms, 96 k-points, further k-points of its own for the field's response): 53 s on 16 vCPUs (AMD EPYC).", "pydefect, finite-size charge corrections, 9 runs: 2 to 3 s each on 4 vCPUs (AMD EPYC), summing to 21 s.", "Its runs, timed or not, include those on the perfect crystal, and any on an element, but not those behind its hull of competing phases."]}}